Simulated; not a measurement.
{"formula": "WMn2Pt9", "space_group": "P4/mmm", "property": "magnetic moments under pressure", "method": {"name": "r²SCAN, from cells of slightly less and more volume with the shape and atoms relaxed, at 0 K", "program": "dft", "known_error": "In our tests of r²SCAN on three strongly magnetic metals, the net moment's fall with pressure was within 12% of the measured one in two of them, but three times too small in YFe₂, and in 29 crystals whose d ln m/d ln V was 1 or more, another meta-GGA found no magnetic order in half, and typically differed by a factor of two in the rest."}, "notes": ["The values leave out spin–orbit coupling.", "The remaining notes are on the crystal's structure and ground state.", "r²SCAN can give a metal moments that are too large, or that the real one lacks, and can choose the wrong order."], "caution": "The crystal's structure or ground state is in some doubt; see the notes after the results.", "structure": {"cell": {"a": 3.925, "c": 11.781}, "sites": [["W", "1a", 0, 0, 0], ["Mn", "2g", 0, 0, 0.3384], ["Pt", "1c", 0.5, 0.5, 0], ["Pt", "2e", 0, 0.5, 0.5], ["Pt", "2h", 0.5, 0.5, 0.332], ["Pt", "4i", 0, 0.5, 0.1628]], "relaxed_in": "r²SCAN", "starting_structure": "a calculated one from the Alexandria database"}, "values": {"log_moment_slope_with_log_volume": 0.29, "hydrostatic_bulk_modulus_GPa": 244}, "ground_state": {"method": "r²SCAN", "program": "dft", "energy_above_hull_meV_per_atom": 6, "magnetic_order": "antiferromagnetic", "kind_of_order_is_decided_in_this_method": false}, "notes_on_the_results": {"notes": ["With 2% less and more volume (steps of 0.02 in ln V), and the shape and atoms relaxed, in the same magnetic order, the pressure changes by +5.14 and −4.61 GPa, which is a bulk modulus of 244 GPa. Each 1% of volume changes a by 0.33% and c by 0.33%.", "The integral of the spin density's size, which is 0.86 μB per atom, changes by −0.60% when squeezed and by +0.58% when stretched, so d ln m/d ln V is 0.29.", "The remaining notes are on the crystal's structure and ground state.", "The magnetic order is undecided, since the lowest states are too close to rank with confidence."]}, "run_times": {"this_property": ["r²SCAN relaxation in a fixed cell, 5 runs (24 atoms, 324 k-points, spin-polarised): from 69 s (3 steps) to 6.4 min (4 steps) on 16 vCPUs, summing to 19 min."]}}